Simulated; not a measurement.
{"formula": "PuBr3·6H2O", "space_group": "P2/c", "property": "orbital make-up of the electronic states", "method": {"name": "r²SCAN+rVV10, with Löwdin's projections of the states", "program": "our DFT code", "known_error": "In our tests on 61 crystals, our DFT code and VASP agreed within 0.05 eV on a centre and 1 point on a share nine times in ten, but another choice of orbitals often changes a share by 10 to 60% of itself, and typically moves a centre by 0.1 eV, or by 0.3 for an early metal's d and 0.7 for a metal's p."}, "notes": ["Our DFT code projects the states on free atoms' orbitals, made orthogonal by Löwdin's method, and our own script averages over energy, so counts and shares are approximate.", "A shell's centre is the mean energy of the middle 80% of its filled states, over all its element's atoms, and its marks are the means around their 10% and 90% points. Its count includes its share of the bonds, so a formally empty shell has one too.", "Energies are from the valence-band top, and states are counted down to −12 eV. A shell may have gaps between its marks, so its centre is a mean and needn't be a level. Weight in a distant band can pull a mark far out, and the centre too.", "In reality the 5f states of Pu are much changed by spin–orbit coupling and by correlation, which are left out, so their figures are only a rough guide.", "The shares of the highest filled and the lowest empty state are means over any states that are degenerate with them. Those within 0.3 eV can differ, since a flatter band nearby can outweigh that state.", "The rest of the states lies in shells that aren't named, such as most elements' outer s, or in no orbital, as between the atoms. Most metals' empty p shells aren't projected on, so their neighbours' counts and shares take in part of that weight.", "The d shell of Pu is wide enough to take in part of the neighbours' states, so its weight in the filled states can be too high.", "These states are calculated without spin–orbit coupling, which would split Br 4p.", "The remaining notes are on the crystal's structure and ground state.", "A partly filled 5f shell has several states in r²SCAN, and a calculation can end in one that is up to 0.1 eV per atom above the lowest, with another gap and another ranking of the magnetic orders.", "r²SCAN puts the filled 5f levels of plutonium too high and the empty ones too low, so the real gap may be much wider than r²SCAN's, as it was by 1.5 to 2 eV in our tests of three dioxides.", "With spin–orbit coupling a gap in r²SCAN+rVV10 is usually too narrow, so it needn't be nearer the real one than the gap without.", "r²SCAN+rVV10 can choose the wrong magnetic order, or give one to a crystal that really has none."], "caution": "Some of these results are doubtful; see the notes after them.", "structure": {"cell": {"a": 8.138, "b": 6.692, "c": 12.533, "beta": 127.39}, "sites": [["Pu", "2e", 0, 0.1772, 0.25], ["O", "4g", 0.0559, 0.4318, 0.1372], ["O", "4g", 0.2676, 0.0661, 0.2271], ["O", "4g", 0.3321, 0.3175, 0.4363], ["H", "4g", 0.0279, 0.4455, 0.8947], ["H", "4g", 0.1949, 0.4757, 0.1716], ["H", "4g", 0.2502, 0.0957, 0.1441], ["H", "4g", 0.3304, 0.0661, 0.7536], ["H", "4g", 0.3707, 0.3436, 0.5256], ["H", "4g", 0.459, 0.2675, 0.4531], ["Br", "2f", 0.5, 0.6334, 0.25], ["Br", "4g", 0.2087, 0.161, 0.9507]], "relaxed_in": "r²SCAN+rVV10", "starting_structure": "a measured one from the Crystallography Open Database"}, "values": {"filled_shells": {"Pu 6d": {"electrons_per_atom": 1.2, "centre_eV": -5.34, "lower_mark_eV": -8.1, "upper_mark_eV": -2.8}, "Pu 5f": {"electrons_per_atom": 5.2, "centre_eV": -0.61, "lower_mark_eV": -2.3, "upper_mark_eV": 0.0}, "O 2p": {"electrons_per_atom": 4.9, "centre_eV": -6.51, "lower_mark_eV": -9.9, "upper_mark_eV": -3.8}, "H 1s": {"electrons_per_atom": 0.4, "centre_eV": -9.05, "lower_mark_eV": -10.1, "upper_mark_eV": -5.5}, "Br 4p": {"electrons_per_atom": 5.5, "centre_eV": -2.79, "lower_mark_eV": -3.6, "upper_mark_eV": -2.4}}, "shares_within_0.3_eV_of_the_valence_band_top_percent": {"Pu 5f": 95, "Br 4p": 3, "O 2p": 1, "the rest": 1}, "shares_within_0.3_eV_of_the_conduction_band_bottom_percent": {"Pu 5f": 94, "O 2p": 3, "Pu 6d": 1, "the rest": 1}, "shares_of_the_highest_filled_state_percent": {"Pu 5f": 94, "Br 4p": 3, "O 2p": 2, "the rest": 1}, "shares_of_the_lowest_empty_state_percent": {"Pu 5f": 95, "O 2p": 2, "Pu 6d": 1, "the rest": 1}, "other_spins_edge_below_the_valence_band_top_eV": 2.29, "other_spins_edge_above_the_conduction_band_bottom_eV": 1.64, "top_and_bottom_have_opposite_spins": false}, "ground_state": {"method": "r²SCAN+rVV10", "program": "our DFT code", "energy_above_hull_meV_per_atom": 0, "magnetic_order": "ferromagnetic", "kind_of_order_is_decided_in_this_method": false}, "notes_on_the_results": {"notes": ["What a shell has below the lowest energy that is counted, as in the 2s bands of N, O and F, is left out, so its count can be short. That limit may run through a band here, so the marks and centres of H 1s may depend on it.", "The remaining notes are on the crystal's structure and ground state.", "The ground state's moments on plutonium are the spins alone, without the orbital moments that spin–orbit coupling brings. The real moments on plutonium, and their order, may be quite different, or they may vanish.", "The magnetic order is undecided, since the lowest states are too close to rank with confidence."]}, "run_times": {"this_property": ["Our DFT code, r²SCAN+rVV10 single point with density of states (44 atoms, 60 k-points, 378-point k-mesh for the density of states, spin-polarised): 2.6 min on 16 vCPUs (AMD EPYC)."]}}